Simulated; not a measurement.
{"formula": "Ni2Pt8Ge", "space_group": "C2/m", "property": "orbital make-up of the electronic states", "method": {"name": "r²SCAN, with Löwdin's projections of the states", "program": "our DFT code", "known_error": "In our tests on 61 crystals, our DFT code and VASP agreed within 0.05 eV on a centre and 1 point on a share nine times in ten, but another choice of orbitals often changes a share by 10 to 60% of itself, and typically moves a centre by 0.1 eV, or by 0.3 for an early metal's d and 0.7 for a metal's p."}, "notes": ["Our DFT code projects the states on free atoms' orbitals, made orthogonal by Löwdin's method, and our own script averages over energy, so counts and shares are approximate.", "A shell's centre is the mean energy of the middle 80% of its filled states, over all its element's atoms, and its marks are the means around their 10% and 90% points. Its count includes its share of the bonds, so a formally empty shell has one too.", "Energies are from the Fermi level, and states are counted down to −12 eV, or −17 for Ge 4s and Ge 4p. A shell may have gaps between its marks, so its centre is a mean and needn't be a level. Weight in a distant band can pull a mark far out, and the centre too.", "Densities of states are of both spins, and are converged to about 5%, except beside narrow peaks and in dips. Those at the Fermi level are averaged over about 0.1 eV, so beside a steep edge they take in its tail.", "The rest of the states lies in shells that aren't named, such as most elements' outer s, or in no orbital, as between the atoms. Most metals' empty p shells aren't projected on, so their neighbours' counts and shares take in part of that weight.", "These states are calculated without spin–orbit coupling, which would split Pt 5d.", "The remaining notes are on the crystal's structure and ground state.", "r²SCAN can give a metal moments that are too large, or that the real one lacks, and can choose the wrong order."], "structure": {"cell": {"a": 13.884, "b": 3.949, "c": 6.032, "beta": 103.44}, "sites": [["Ni", "4i", 0.2779, 0, 0.3551], ["Pt", "4i", 0.0959, 0, 0.4625], ["Pt", "4i", 0.1772, 0, 0.9283], ["Pt", "4i", 0.3456, 0, 0.78], ["Pt", "4i", 0.4595, 0, 0.2545], ["Ge", "2a", 0, 0, 0]], "relaxed_in": "r²SCAN", "starting_structure": "a calculated one from the Alexandria database"}, "values": {"filled_shells": {"Ni 3d": {"electrons_per_atom": 8.6, "centre_eV": -2.32, "lower_mark_eV": -4.5, "upper_mark_eV": -0.7}, "Pt 5d": {"electrons_per_atom": 9.0, "centre_eV": -3.5, "lower_mark_eV": -6.1, "upper_mark_eV": -0.9}, "Ge 4s": {"electrons_per_atom": 1.5, "centre_eV": -9.66, "lower_mark_eV": -11.5, "upper_mark_eV": -2.4}, "Ge 4p": {"electrons_per_atom": 2.7, "centre_eV": -5.25, "lower_mark_eV": -7.8, "upper_mark_eV": -1.6}}, "states_at_the_fermi_level_per_eV_per_atom": 0.74, "mean_states_per_eV_per_atom_in_ranges_from_the_fermi_level": {"−1.5 to 0 eV": 1.21, "−0.3 to 0 eV": 0.85, "0 to 0.3 eV": 0.7, "0 to 1.5 eV": 0.55}, "shares_at_the_fermi_level_percent": {"Pt 5d": 71, "Ni 3d": 18, "Ge 4p": 3, "Ge 4s": 1, "the rest": 7}, "states_at_the_fermi_level_per_eV_per_atom_of_its_element": {"Ni 3d": 0.75, "Pt 5d": 0.72, "Ge 4s": 0.072, "Ge 4p": 0.22}}, "ground_state": {"method": "r²SCAN", "program": "our DFT code", "energy_above_hull_meV_per_atom": 83, "magnetic_order": "ferromagnetic"}, "notes_on_the_results": {"notes": ["Within 1.5 eV of the Fermi level the density of states, per eV and atom and averaged over about 0.1 eV, is highest (1.61) at −1.45 eV. Within 1.5 eV of the Fermi level it is lowest (0.31) at the upper end of that range."]}, "run_times": {"this_property": ["Our DFT code, r²SCAN single point with density of states (11 atoms, 486 k-points, 3,179-point k-mesh for the density of states, spin-polarised): 4.7 min on 16 vCPUs (Intel Xeon)."]}}